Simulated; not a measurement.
{"formula": "CsMo6Se7", "space_group": "R-3", "property": "Bader charges", "method": {"name": "r²SCAN, with Bader's analysis of the density", "program": "our DFT code", "known_error": "In our tests on over 100 crystals, our DFT code's and VASP's mean charges of an element differed by 0.01 e in the median, and by about 0.3 e at most, in perchlorates, where our DFT code's match a calculation with all the electrons."}, "notes": ["Sites are numbered by element in the order of the structure's list, and are given only where an element's atoms differ by 0.05 e or more.", "A Bader charge is not an oxidation state: in a salt it's usually smaller, and in an alloy it also counts how the atoms share the space.", "Our own script averages the atoms' charges, and gives any maximum of the density on a bond between two like atoms of a non-metal or metalloid to those atoms.", "Electrons between the atoms, as in an electride, count as an atom's unless the density has a maximum there."], "structure": {"cell": {"a": 9.833, "c": 24.632}, "sites": [["Cs", "6c", 0, 0, 0.1256], ["Mo", "18f", 0.0139, 0.1626, 0.5446], ["Mo", "18f", 0.0184, 0.1619, 0.3618], ["Se", "6c", 0, 0, 0.2795], ["Se", "18f", 0.0102, 0.3772, 0.2973], ["Se", "18f", 0.0145, 0.3771, 0.1192]], "relaxed_in": "r²SCAN", "starting_structure": "a calculated one from the Materials Project"}, "values": {"mean_charges_e": {"Cs": 0.84, "Mo": 0.77, "Se": -0.78}, "charges_of_unlike_sites_e": {"Mo1": 0.67, "Mo2": 0.86, "Se1": -0.64, "Se2": -0.79, "Se3": -0.81}, "mean_basin_volumes_Å3": {"Cs": 38.6, "Mo": 14.4, "Se": 30.9}}, "ground_state": {"method": "r²SCAN", "program": "our DFT code", "energy_above_hull_meV_per_atom": 8, "magnetic_order": "none"}, "notes_on_the_results": {"notes": ["The remaining notes are on the crystal's structure and ground state.", "The ground state's Fermi level lies about 0.4 eV below a gap of about 1.0 eV, with 4 holes between them for every 28 atoms."]}, "run_times": {"this_property": ["Our DFT code, r²SCAN single point with Bader charges (28 atoms, 5×5×5 k-mesh): 34 s on 16 vCPUs (Intel Xeon)."]}}